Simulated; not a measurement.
{"formula": "CaCu3O4", "space_group": "Pm-3n", "property": "magnetic ground state among collinear orders", "method": {"name": "r²SCAN", "program": "dft", "known_error": "On insulators without a U in our tests, it told rightly whether a magnet has a net moment or is an antiferromagnet in 124 of 135, missed measured ordered moments by 0.4 μB on average, and gave an order to 9 of 22 that really have none."}, "notes": ["The moments are spins alone, and a site's is that within a sphere whose radius is about 0.4 of its atom's shortest bond."], "caution": "Some of these results are doubtful; see the notes after them.", "structure": {"cell": {"a": 5.544}, "sites": [["Ca", "2a", 0, 0, 0], ["Cu", "6c", 0.25, 0, 0.5], ["O", "8e", 0.25, 0.25, 0.25]], "relaxed_in": "r²SCAN", "starting_structure": "a calculated one from the Materials Project"}, "values": {"magnetic_order": "antiferromagnetic", "kind_of_order_is_decided_in_this_method": true, "net_moment_μB_per_formula_unit": 0.0, "site_moments_μB": {"Cu": [0.51, -0.51], "O": [0.07, -0.07]}, "list_of_orders": [{"order": "the ground state's order (spins opposed in 1/3 of the Cu–Cu pairs at 2.77 Å, 2/3 at 3.39 Å and 1/3 at 5.18 Å)", "energy_meV_per_magnetic_atom": -49}, {"order": "spins opposed in 2/3 of the Cu–Cu pairs at 2.77 Å, 2/3 at 3.39 Å and 1/3 at 5.18 Å", "energy_meV_per_magnetic_atom": -49}, {"order": "spins opposed in half of the Cu–Cu pairs at 2.77 Å, half at 3.39 Å and half at 5.18 Å", "energy_meV_per_magnetic_atom": -43}, {"order": "spins opposed in none of the Cu–Cu pairs at 2.77 Å, 2/3 at 3.39 Å and 2/3 at 5.18 Å", "energy_meV_per_magnetic_atom": -30}, {"order": "parallel spins (0.3 μB on Cu)", "energy_meV_per_magnetic_atom": 0}]}, "ground_state": {"method": "r²SCAN", "program": "dft", "energy_above_hull_meV_per_atom": 0}, "notes_on_the_results": {"notes": ["By their coarse meshes of k-points, the list's energies can be several meV off.", "Spins are opposed in 1/3 of the Cu–Cu pairs at 2.77 Å and in 2/3 at 3.40 Å.", "This is the lowest state found from 11 collinear starts. The list's distances and energies, per Cu, are from rougher runs with fewer k-points, on the structure relaxed from parallel spins. With the two compared states relaxed and with the full k-points, this state lies 52 meV per Cu below parallel spins. The list leaves out further states, from −30 up.", "In its magnetic order, a distortion strains the crystal by up to 0.2% and shifts atoms by up to 0.03 Å, which is averaged out in the structure that is given.", "Without a U, the gap in r²SCAN of a compound with moments on an open d shell can be several times too narrow."]}}